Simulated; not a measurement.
{"formula": "K4Ge(P2S6)2", "space_group": "C2/c", "property": "relaxed structure and ground state", "method": {"name": "PBEsol", "program": "dft", "in_general": "The crystal is relaxed with density functional theory in a plane-wave PAW code, using PBEsol, a GGA functional, with spin. DFT starts from a learned potential's guess (PET-MAD or PET-OMat) where that lies near the starting structure, and from the starting structure too where the guess goes far. A few collinear magnetic orders are tried wherever a moment survives, and the relaxation keeps the starting symmetry unless such an order lowers it. All this is at 0 K, for perfectly ordered crystals, without zero-point energy, spin–orbit coupling, a Hubbard U or long-range dispersion forces."}, "values": {"volume_Å3_per_atom": 25.66, "density_g_per_cm3": 2.27, "formation_energy_eV_per_atom": -0.678, "band_gap_eV": 2.04, "least_direct_gap_eV": 2.1, "magnetic_order": "none"}, "structure": {"cell": {"a": 12.007, "b": 7.87, "c": 23.163, "beta": 99.94}, "sites": [["K", "8f", 0.0968, 0.0886, 0.1831], ["K", "8f", 0.1869, 0.4777, 0.5447], ["Ge", "4e", 0, 0.5446, 0.25], ["P", "8f", 0.0974, 0.2868, 0.8748], ["P", "8f", 0.1486, 0.4372, 0.3836], ["S", "8f", 0.0389, 0.3056, 0.4203], ["S", "8f", 0.0672, 0.3208, 0.6785], ["S", "8f", 0.0789, 0.2076, 0.9531], ["S", "8f", 0.1441, 0.3778, 0.2916], ["S", "8f", 0.1942, 0.1556, 0.8288], ["S", "8f", 0.1903, 0.0751, 0.5782]], "relaxed_in": "PBEsol", "starting_structure": "a measured one from the Crystallography Open Database", "before_relaxation": {"space_group": "C2/c", "cell": {"a": 12.169, "b": 7.838, "c": 23.185, "beta": 100.19}, "sites": [["K", "8f", 0.0974, 0.0821, 0.1841], ["K", "8f", 0.1862, 0.4786, 0.5458], ["Ge", "4e", 0, 0.5367, 0.25], ["P", "8f", 0.0955, 0.2906, 0.874], ["P", "8f", 0.1473, 0.4357, 0.3834], ["S", "8f", 0.0406, 0.3019, 0.4192], ["S", "8f", 0.0655, 0.3275, 0.6797], ["S", "8f", 0.0764, 0.2097, 0.9511], ["S", "8f", 0.1413, 0.3722, 0.2922], ["S", "8f", 0.1899, 0.159, 0.8285], ["S", "8f", 0.1951, 0.0711, 0.5783]]}}, "measured": ["Measured at an unlisted temperature: a = 12.169 Å, b = 7.838 Å, c = 23.185 Å and β = 100.19° (Morris et al., Journal of the American Chemical Society, 2012; COD 4119038). The relaxed volume is 0.9% smaller. In the measured cell, the relaxed fractional coordinates put every atom within 0.07 Å of its measured place."], "notes_on_the_results": {"notes": ["Relaxed K₄Ge(P₂S₆)₂: space group C2/c, 42 atoms in the primitive cell, 25.66 Å³ per atom, 2.27 g/cm³", "Neighbours: K1 has 9 S at 3.13 to 3.95 Å [1 more S at 4.19 Å]. K2 has 10 S at 3.26 to 3.94 Å. Ge has 4 S (2 at 2.23 and 2 at 2.25 Å) [GeS₄ tetrahedron, angles 104 to 123°]. P1 and P2 have 3 S at 1.97 to 2.17 Å and 1 P at 2.26 Å. S1 has 1 P at 1.98 Å and 4 K (3 at 3.16 to 3.42 and 1 at 3.94 Å). S2 has 1 P at 2.16 Å, 1 Ge at 2.23 Å (P–S–Ge 94°) and 2 K at 3.24 and 3.84 Å. S3 has 1 P at 1.97 Å and 3 K (1 at 3.34, 1 at 3.37 and 1 at 3.84 Å). S4 has 1 P at 2.17 Å, 1 Ge at 2.25 Å (P–S–Ge 100°) and 3 K (1 at 3.37, 1 at 3.48 and 1 at 3.80 Å). S5 has 1 P at 1.99 Å and 4 K (2 at 3.27 to 3.34 and 2 at 3.88 to 3.95 Å). S6 has 1 P at 1.99 Å and 3 K (1 at 3.13, 1 at 3.26 and 1 at 3.45 Å). The shortest K–P distance is 3.69 Å.", "Formation energy: −0.678 eV per atom, from bcc K (space group Im-3m), Ge (space group Fd-3m), black P (space group Cmce; measured enthalpies usually start from red P or else from white P, which lies higher) and orthorhombic S₈ (space group Fddd).", "Magnetism: no moments survive from a start with parallel spins.", "Band gap (PBEsol): 2.04 eV, indirect, from a point near k = (0.45, 0.03, −0.57) to a point near k = (0, 0.19, 0). At their nearest, the two edges' k-points lie 0.29 Å⁻¹ apart. The least direct gap is 2.10 eV, at Γ. Here k is in the reciprocal axes of the conventional cell."]}, "run_times": {"this_calculation": ["The learned potential PET-MAD, first guess at the structure, which DFT may not use (42 atoms): 14 s on 4 vCPUs (AMD EPYC).", "PBEsol single point, 2 runs (42 atoms): 10 s (12 k-points, spin-polarised) and 39 s (36 k-points) on 16 vCPUs.", "PBEsol relaxation (42 atoms, 12 k-points, 8 steps): 70 s on 16 vCPUs (Intel Xeon).", "PBEsol single point with band energies, 3 runs (42 atoms, 12 k-points): from 20 s (bands at 40 k-points) to 47 s (bands at 30 k-points) on 16 vCPUs, summing to 91 s.", "Together these used 57 vCPU-minutes."]}}